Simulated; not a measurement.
{"formula": "Cs4Ge(P2Se6)2", "space_group": "Pca2_1", "property": "relaxed structure and ground state", "method": {"name": "vdW-DF2", "program": "VASP 6.6.1", "in_general": "The crystal is relaxed with density functional theory in VASP, a plane-wave PAW code, using vdW-DF2, a nonlocal van der Waals functional, with spin. DFT starts from a learned potential's guess (PET-MAD or PET-OMat) where that lies near the starting structure, and from the starting structure too where the guess goes far. A few collinear magnetic orders are tried wherever a moment survives, and the relaxation keeps the starting symmetry unless such an order lowers it. All this is at 0 K, for perfectly ordered crystals, without zero-point energy, spin–orbit coupling or a Hubbard U. VASP gives the energies, forces and stresses, and our own optimiser moves the atoms and the cell, with the stress corrected for the finite cutoff."}, "structure": {"cell": {"a": 15.021, "b": 7.776, "c": 25.675}, "sites": [["Cs", "4a", 0.0303, 0.2173, 0], ["Cs", "4a", 0.1219, 0.2949, 0.3952], ["Cs", "4a", 0.165, 0.6782, 0.1289], ["Cs", "4a", 0.1797, 0.6961, 0.7682], ["Ge", "4a", 0.0829, 0.1503, 0.692], ["P", "4a", 0.0461, 0.7447, 0.3041], ["P", "4a", 0.0998, 0.2048, 0.8396], ["P", "4a", 0.111, 0.346, 0.5589], ["P", "4a", 0.2124, 0.1141, 0.5742], ["Se", "4a", 0.0115, 0.739, 0.0186], ["Se", "4a", 0.0517, 0.9614, 0.237], ["Se", "4a", 0.0587, 0.4903, 0.2651], ["Se", "4a", 0.0751, 0.4348, 0.6465], ["Se", "4a", 0.1138, 0.9261, 0.6266], ["Se", "4a", 0.1018, 0.9553, 0.8797], ["Se", "4a", 0.1355, 0.4356, 0.8851], ["Se", "4a", 0.1426, 0.8068, 0.3654], ["Se", "4a", 0.176, 0.1924, 0.1253], ["Se", "4a", 0.1865, 0.5579, 0.5227], ["Se", "4a", 0.1955, 0.1977, 0.7617], ["Se", "4a", 0.2426, 0.9952, 0.499]], "relaxed_in": "vdW-DF2", "starting_structure": "a measured one from the Crystallography Open Database", "before_relaxation": {"space_group": "Pca2_1", "cell": {"a": 14.327, "b": 7.62, "c": 24.63}, "sites": [["Cs", "4a", 0.0363, 0.2344, 0], ["Cs", "4a", 0.1244, 0.2697, 0.3919], ["Cs", "4a", 0.1746, 0.6824, 0.1248], ["Cs", "4a", 0.1786, 0.7171, 0.7658], ["Ge", "4a", 0.0769, 0.171, 0.6918], ["P", "4a", 0.0463, 0.7279, 0.3031], ["P", "4a", 0.0986, 0.227, 0.8364], ["P", "4a", 0.107, 0.3333, 0.557], ["P", "4a", 0.2048, 0.1121, 0.5775], ["Se", "4a", 0.016, 0.7567, 0.0166], ["Se", "4a", 0.0549, 0.942, 0.2383], ["Se", "4a", 0.0585, 0.4813, 0.2611], ["Se", "4a", 0.0685, 0.4373, 0.6419], ["Se", "4a", 0.1035, 0.9426, 0.6289], ["Se", "4a", 0.1048, 0.9812, 0.8769], ["Se", "4a", 0.1333, 0.4567, 0.8819], ["Se", "4a", 0.1405, 0.7816, 0.3674], ["Se", "4a", 0.1859, 0.1972, 0.1306], ["Se", "4a", 0.1874, 0.5293, 0.5173], ["Se", "4a", 0.1914, 0.2223, 0.7592], ["Se", "4a", 0.2369, 0.982, 0.5041]]}}, "values": {"volume_Å3_per_atom": 35.7, "density_g_per_cm3": 3.71, "formation_energy_eV_per_atom": -0.566, "band_gap_eV": 0.87, "least_direct_gap_eV": 0.87, "magnetic_order": "none"}, "measured": ["The calculation began from the structure of COD 4119043 (Morris et al., Journal of the American Chemical Society, 2012, doi:10.1021/ja309386e)."], "notes_on_the_results": {"notes": ["Relaxed Cs₄Ge(P₂Se₆)₂: space group Pca2_1, 84 atoms in the primitive cell, 35.70 Å³ per atom, 3.71 g/cm³", "Neighbours: Cs1 has 10 Se at 3.74 to 4.42 Å [1 more Se at 4.90 Å]. Cs2 has 10 Se at 3.76 to 4.45 Å [2 more Se at 4.93 Å]. Cs3 and Cs4 have 10 Se at 3.65 to 4.45 Å, 1 Cs at 4.27 Å and 1 Ge at 4.27 to 4.29 Å [more Se from 4.60 Å]. Ge has 4 Se (1 at 2.47, 2 at 2.49 and 1 at 2.50 Å) [GeSe₄ tetrahedron, angles 103 to 119°]. P1, P2, P3 and P4 have 3 Se at 2.19 to 2.48 Å and 1 P at 2.39 to 2.41 Å. Se1, Se3 and Se8 have 1 P at 2.19 to 2.23 Å and 4 Cs at 3.68 to 4.33 Å. Se2 has 1 P at 2.41 Å, 1 Ge at 2.49 Å (P–Se–Ge 93°) and 2 Cs at 3.93 and 4.45 Å. Se4 and Se5 have 1 P at 2.41 to 2.48 Å, 1 Ge at 2.47 to 2.50 Å (P–Se–Ge 94 to 100°) and 3 Cs at 3.74 to 4.36 Å. Se6, Se9 and Se10 have 1 P at 2.20 to 2.21 Å and 3 Cs at 3.65 to 4.00 Å. Se7 has 1 P at 2.21 Å and 4 Cs (3 at 3.68 to 3.81 and 1 at 4.41 Å). Se11 has 1 P at 2.46 Å, 1 Ge at 2.49 Å (P–Se–Ge 101°) and 3 Cs (1 at 3.89, 1 at 3.91 and 1 at 4.45 Å). Se12 has 1 P at 2.19 Å and 4 Cs at 3.82 to 4.42 Å. The shortest Cs–P distance is 4.11 Å.", "Formation energy: −0.566 eV per atom, from bcc Cs (space group Im-3m), Ge (space group Fd-3m), black P (space group Cmce; measured enthalpies usually start from red P or else from white P, which lies higher) and trigonal Se (space group P3_121).", "Magnetism: no moments survive from a start with parallel spins.", "Band gap (vdW-DF2): 0.87 eV, direct, at Γ."]}, "run_times": {"this_calculation": ["The learned potential PET-MAD, first guess at the structure, which DFT may not use (84 atoms): 18 s on 4 vCPUs (Intel Xeon).", "VASP, vdW-DF2 single point (84 atoms, 4 k-points, spin-polarised, light settings): 27 min on 32 vCPUs (Intel Xeon).", "The learned potential PET-OMat, finite-difference Hessian to precondition DFT's relaxation, 2 runs (84 atoms): 27 to 30 s each on 4 vCPUs (AMD EPYC).", "VASP, vdW-DF2 relaxation, 2 runs (84 atoms): 78 min (8 k-points, 3 steps) and 3.6 h (6 k-points, 10 steps) on 32 vCPUs (AMD EPYC).", "VASP, vdW-DF2 single point with band energies (84 atoms, 8 k-points, bands at 35 k-points): 2.0 h on 32 vCPUs (AMD EPYC).", "Together these used 234 vCPU-hours."]}}